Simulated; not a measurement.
{"formula": "CsHg5Br11", "space_group": "C2/m", "property": "electric field gradients and quadrupole couplings", "method": {"name": "r²SCAN+rVV10", "program": "dft", "known_error": "These runs use's own PAW data, which differ from the ground state's."}, "notes": ["The gradients are for atoms at rest. Vzz is the tensor's principal value of largest size. A coupling is the size of eQVzz/h, for the isotope's tabulated quadrupole moment Q (Stone, IAEA, INDC(NDS)-0833, 2021). A site's number counts its element's sites in the structure's order.", "Spin–orbit coupling is left out, which can move the gradients at and beside Hg. In our tests it moved some heavy elements' by next to nothing, and Bi's in Bi₂Se₃ by over half.", "The remaining notes are on the crystal's structure and ground state.", "The gap of a halide in r²SCAN+rVV10 is typically 25 to 35% too narrow, by our tests."], "values": {"sites": {"Cs": {"Vzz_1e21_V_per_m2": -6.83, "asymmetry": 0.65, "isotope": "133Cs", "quadrupole_coupling_size_MHz": 0.567, "highest_NQR_line_MHz": 0.116}, "Hg1": {"Vzz_1e21_V_per_m2": -50.9, "asymmetry": 0.24, "Vzz_axis": "towards a neighbouring Br", "isotope": "201Hg", "quadrupole_coupling_size_MHz": 476, "highest_NQR_line_MHz": 240}, "Hg2": {"Vzz_1e21_V_per_m2": -49.4, "asymmetry": 0.16, "Vzz_axis": "towards a neighbouring Br", "isotope": "201Hg", "quadrupole_coupling_size_MHz": 462, "highest_NQR_line_MHz": 232}, "Br1": {"Vzz_1e21_V_per_m2": -13.4, "asymmetry": 0.26, "isotope": "79Br", "quadrupole_coupling_size_MHz": 99.7, "highest_NQR_line_MHz": 50.4}, "Br2": {"Vzz_1e21_V_per_m2": 48.0, "asymmetry": 0.07, "isotope": "79Br", "quadrupole_coupling_size_MHz": 358, "highest_NQR_line_MHz": 179}, "Br3": {"Vzz_1e21_V_per_m2": 45.1, "asymmetry": 0.24, "isotope": "79Br", "quadrupole_coupling_size_MHz": 337, "highest_NQR_line_MHz": 170}, "Br4": {"Vzz_1e21_V_per_m2": 47.7, "asymmetry": 0.16, "isotope": "79Br", "quadrupole_coupling_size_MHz": 356, "highest_NQR_line_MHz": 179}}}, "structure": {"cell": {"a": 12.133, "b": 14.92, "c": 6.91, "beta": 118.96}, "sites": [["Cs", "2a", 0, 0, 0], ["Hg", "2b", 0, 0.5, 0], ["Hg", "8j", 0.1857, 0.1663, 0.6821], ["Br", "2c", 0, 0, 0.5], ["Br", "4i", 0.3522, 0, 0.5992], ["Br", "8j", 0.0758, 0.2226, 0.2974], ["Br", "8j", 0.2017, 0.3761, 0.9244]], "relaxed_in": "r²SCAN+rVV10", "starting_structure": "a guess, made by putting other elements into another crystal's structure, and relaxing or resizing it with learned potentials"}, "ground_state": {"method": "r²SCAN+rVV10", "program": "dft", "energy_above_hull_meV_per_atom": 0, "magnetic_order": "none"}, "notes_on_the_results": {"notes": ["We haven't compared a gradient at Hg1 and Hg2 with measurement, so the known error doesn't cover it."]}, "run_times": {"this_property": ["r²SCAN+rVV10 single point with electric field gradients (17 atoms, 72 k-points): 3.1 min on 4 vCPUs (Intel Xeon)."]}}